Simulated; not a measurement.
{"formula": "C10H13Br2N", "space_group": "Fdd2", "property": "spin–orbit splittings at the band edges", "method": {"name": "r²SCAN with spin–orbit coupling", "program": "dft", "known_error": "In our tests on 11 semiconductors with no atom heavier than tellurium, r²SCAN's split-off energies were typically 5% under the measured ones (in Carrier and Wei, arXiv:cond-mat/0403409), while its gaps are usually too narrow, and its spin splittings have had only one test against measurement (Sakano et al., arXiv:1205.3005)."}, "notes": ["The bands, and so the gap, were made self-consistent with spin–orbit coupling, with no atom moved.", "Coordinates of k are in the reciprocal axes of the conventional cell.", "The remaining notes are on the crystal's structure and ground state.", "In a crystal of molecules, the gap in r²SCAN+rVV10 was typically 35 to 45% narrower than by G₀W₀ in our tests."], "structure": {"cell": {"a": 13.238, "b": 13.664, "c": 11.957}, "sites": [["C", "8a", 0, 0, 0], ["C", "8a", 0, 0, 0.2368], ["C", "16b", 0.0708, 0.0544, 0.0595], ["C", "16b", 0.0725, 0.0536, 0.1756], ["C", "16b", 0.0721, 0.2357, 0.6664], ["C", "16b", 0.0813, 0.0447, 0.4151], ["H", "8a", 0, 0, 0.9095], ["H", "16b", 0.0155, 0.2688, 0.7204], ["H", "16b", 0.0406, 0.2228, 0.5836], ["H", "16b", 0.0552, 0.0552, 0.5006], ["H", "16b", 0.0994, 0.1177, 0.3826], ["H", "16b", 0.1263, 0.0982, 0.0152], ["H", "16b", 0.13, 0.0959, 0.218], ["N", "8a", 0, 0, 0.3521], ["Br", "16b", 0.0959, 0.1037, 0.7278]], "relaxed_in": "r²SCAN+rVV10", "starting_structure": "a measured one from the Crystallography Open Database"}, "values": {"r²SCAN_gap_without_the_coupling_eV": 3.3, "r²SCAN_gap_with_the_coupling_eV": 3.3, "valence_top_at": "Γ", "conduction_bottom_at": "near k = (0.62, 0.72, 0.01)", "valence_spin_splitting_meV": 0, "valence_spin_splitting_coefficient_α_eV_Å": "under 0.05", "conduction_spin_splitting_meV": 3}, "ground_state": {"method": "r²SCAN+rVV10", "program": "dft", "energy_above_hull_meV_per_atom": 186, "magnetic_order": "none"}, "notes_on_the_results": {"notes": ["Without the coupling, neither edge is a threefold level that lies clear of the other bands, so no split-off energy is given.", "Spins at the valence edge: the band's two branches lie within 1 meV of each other. Near Γ they have no splitting that is linear in k, or one with a coefficient under 0.05 eV Å.", "Spins at the conduction edge: the band's two branches lie 3.3 meV apart. The edge is a valley away from the k-points at which time reversal makes them meet, so it has no linear coefficient.", "The remaining notes are on the crystal's structure and ground state.", "Its volume ends 7% smaller than in the measured structure from which it began. The calculation leaves out thermal and zero-point expansion."]}, "run_times": {"this_property": ["r²SCAN single point (52 atoms, 16 k-points): 17 s on 4 vCPUs (AMD EPYC).", "r²SCAN single point (52 atoms, 75 k-points): 13 s on 16 vCPUs (AMD EPYC).", "r²SCAN single point with band energies, 3 runs (52 atoms, 16 k-points): from 14 s (bands at 18 k-points) to 26 s (bands at 22 k-points) on 16 vCPUs, summing to 59 s.", "r²SCAN+SOC single point with band energies (52 atoms, 16 k-points, with a search for the band edges over many further k-points): 93 s on 16 vCPUs (AMD EPYC).", "Together these used 45 vCPU-minutes."]}}